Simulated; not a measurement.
{"property": "how strain changes a hop's barrier", "host": "rutile GeO2", "formula": "GeO2", "defect": "Ti on a site of Ge paired with a vacancy of Ge", "symbol": "Ti_Ge–v_Ge", "method": "Plane-wave PAW DFT, in a supercell of 144 sites with one k-point away from Γ, Gaussian smearing of 0.01 eV and no symmetry, at 0 K and without vibrations, dispersion or spin–orbit coupling. The starts are the lowest form and the highest saddle of the lowest path for long-range travel that a search with elastic bands had found in r²SCAN, without strain and with an older build. That path keeps the vacancy within 5.2 Å of the guest. r²SCAN relaxed the atoms to 0.005 eV/Å without strain, and to 0.01 at each strain of the series. The saddle, to twice those forces, came from a minimum-mode search that tested its curvature and order once but not its ends, and was mostly followed by relaxations across that mode and our own Newton steps along it. HSE06 and PBEsol each moved the atoms again, without strain. Each method has its own lattice and elastic constants, and its cutoff's middle is 570 eV in r²SCAN, 510 eV in HSE06 and 510 eV in PBEsol. Each relaxed cell was searched for lower electronic states. A strained one starts from the unstrained structure and magnetic order, so another form may come lower under strain. Dipoles come from the stress less the perfect supercell's, averaged over the defect's own symmetry. Charged formation energies have Kumagai and Oba's correction, with r²SCAN's static permittivity and its slope in the strain. Their dipoles take the band edge's own slope, in place of the program's estimated offset. A barrier is a plain difference of energies.", "known_error": "This kind missed its check against measurements. The main methods missed five measured migration volumes, all small, by 93% of their mean size on average. Only one was in a host with a gap, germanium, where r²SCAN has the right sign but over twice the size. No saddle's anisotropy was checked. A migration volume can depend on the supercell's size, mostly in oxides and Ge. In r²SCAN a larger supercell changed 13 of 77 migration volumes by over 10% and 0.5 Å³, with a median of 19% among those. Ten of them were among the 32 in oxides, and two among the five in Ge.", "definitions": "Strain and stress are positive in tension. The conventional cell's a lies along x and its b in the plane of x and y, and tensors are listed as xx, yy, zz, yz, xz and xy. The elastic dipole is minus the formation energy's slope in the strain, with the atoms' chemical potentials fixed. The relaxation volume is that energy's slope in the pressure, where 1 Å³ is 6.24 meV/GPa. It's the crystal's change of volume at a fixed number of sites. An atom's listed neighbours are only its nearest, and may leave out bonds that are over about a tenth longer. So these volumes and the series leave out the new site that a vacancy's atom may take elsewhere, which its formation volume and enthalpy would include. A charged defect's values depend on where its electrons go, and have the Fermi level tied to the valence band's top unless they name the conduction band. Where a strain splits either edge, dipoles and slopes take its mean. The barrier is the saddle's energy over the lowest form's, which needn't lie beside it, and leaves out the defect's formation. The migration dipole is the saddle's less the mean over the lowest form's orientations, and a positive migration volume means that pressure raises the barrier. Under biaxial strain the crystal is a film on the named plane with a free face, and under uniaxial stress a bar along the named direction with free sides, both by linear elasticity. Slopes are for the printed orientation under each equivalent plane or direction. The series takes at each sign the one that lowers the energy most, as if the defect could turn, and does so for the form and the saddle separately, so it gives the easiest copy of this hop, which needn't be enough for long-range travel. The barrier's slopes hold only while a strain splits the lowest form's orientations by less than kT.", "notes": ["Another path's top lay within 0.15 eV of this saddle, and could come lower under strain.", "This charge needn't be the stable one at a given Fermi level.", "Without strain, one such path runs only along one line, or any equivalent one, and the search found none as low that spreads further.", "In r²SCAN the correction for the charge's images gives +5 Å³ of the relaxation volume of the lowest form, which is less sure for that."], "host_crystal": {"space_group": "P4_2/mnm", "a_b_c_Å": {"r²SCAN": [4.412, 4.412, 2.87], "HSE06": [4.408, 4.408, 2.861], "PBEsol": [4.428, 4.428, 2.884]}, "volume_per_atom_Å3": {"r²SCAN": 9.31, "HSE06": 9.27, "PBEsol": 9.42}, "bulk_modulus_GPa": {"r²SCAN": 241, "HSE06": 244, "PBEsol": 220}, "elastic_constants_in_r²SCAN_GPa": {"C11": 324, "C12": 181, "C13": 177, "C33": 581, "C44": 157, "C66": 259}, "band_gap_eV": {"r²SCAN": 2.5, "HSE06": 3.85, "PBEsol": 1.58}, "gap_under_pressure_meV_per_GPa": {"r²SCAN": 51.4, "HSE06": 52.8, "PBEsol": 51.4}}, "lowest_form": {"charge": -4, "net_spin_μB": 0, "structure_in_r²SCAN": {"point_group_within_0.1_Å": "mm2", "in_words": "One Ti has 2 O at 1.75 Å and 4 O at 1.99 to 2.12 Å, and lies 0.28 Å from a site of Ge, which in the perfect crystal has 6 neighbours at a mean 1.89 Å. A site of Ge, which in the perfect crystal has 6 neighbours at a mean 1.89 Å, is empty, with 6 O at 1.98 to 2.02 Å from its middle.", "nearest_atoms_Å": ["Ti 0.00 0.00 -1.30", "O -0.97 0.97 -0.20", "O 0.97 -0.97 -0.20", "O 0.91 -0.91 2.80", "O -0.91 0.91 2.80", "O -1.40 -1.40 -1.55", "O 1.40 1.40 -1.55", "O -1.42 -1.42 1.28", "O 1.42 1.42 1.28", "O -0.87 0.87 -3.02", "O 0.87 -0.87 -3.02"]}, "Bader_charges_and_volumes_in_r²SCAN": "Ti +2.32 e and 6.8 Å³; the perfect host's Ge +2.61 e and 5.9 Å³; the perfect host's O -1.31 e and 11.0 Å³", "elastic_dipole_eV": {"r²SCAN": [23.5, 23.5, 12.7, 0.0, 0.0, 2.1], "HSE06": [24.0, 24.0, 13.5, 0.0, 0.0, 2.3], "PBEsol": [21.2, 21.2, 11.0, 0.0, 0.0, 2.2]}, "relaxation_volume_Å3": {"r²SCAN": 14.5, "HSE06": 14.8, "PBEsol": 14.3}, "relaxation_volume_with_the_Fermi_level_at_the_conduction_band_Å3": {"r²SCAN": -18.4, "HSE06": -19.0, "PBEsol": -18.6}}, "saddle": {"charge": -4, "net_spin_μB": 0, "structure_in_r²SCAN": {"point_group_within_0.1_Å": "1", "in_words": "One Ti lies between the sites, with 1 O at 1.68 Å, 2 O at 1.84 to 1.90 Å and 1 O at 2.12 Å. A site of Ge, which in the perfect crystal has 6 neighbours at a mean 1.89 Å, is empty, with 6 O at 1.86 to 2.12 Å from its middle. A site of Ge, which in the perfect crystal has 6 neighbours at a mean 1.89 Å, is empty, with 6 O at 1.94 to 2.05 Å from its middle. The host's other largest moves are O by 0.39 Å.", "nearest_atoms_Å": ["Ti -0.70 0.17 -0.35", "O 0.93 0.03 -0.69", "O -1.77 -0.29 1.08", "O 0.06 -2.00 0.92", "O -1.60 -0.21 -1.98", "O 0.10 -2.10 -2.04", "O 2.33 1.94 2.39", "O -0.08 2.25 0.80", "O -2.19 -2.56 -0.52", "O 0.49 0.11 2.39", "O 2.90 -0.38 0.90", "O 2.39 2.00 -0.64", "O -2.11 1.75 -0.53"]}, "Bader_charges_and_volumes_in_r²SCAN": "Ti +2.26 e and 7.6 Å³", "elastic_dipole_eV": {"r²SCAN": [35.4, 19.2, 18.6, -3.0, -8.3, 0.9], "HSE06": [36.4, 21.0, 20.1, -3.1, -8.0, 0.8], "PBEsol": [32.0, 17.1, 16.4, -2.7, -7.5, 0.9]}, "relaxation_volume_Å3": {"r²SCAN": 17.3, "HSE06": 18.0, "PBEsol": 17.0}, "relaxation_volume_with_the_Fermi_level_at_the_conduction_band_Å3": {"r²SCAN": -15.7, "HSE06": -15.8, "PBEsol": -16.0}}, "hop": {"largest_moves_between_its_ends": "Ti by (1.9, 1.9, 1.3) Å", "barrier_eV": {"r²SCAN": 3.54, "HSE06": 3.6, "PBEsol": 3.3}, "migration_dipole_eV": {"r²SCAN": [11.9, -4.2, 5.9, -3.0, -8.3, 0.9], "HSE06": [12.4, -3.0, 6.7, -3.1, -8.0, 0.8], "PBEsol": [10.8, -4.0, 5.5, -2.7, -7.5, 0.9]}, "migration_volume_Å3": {"r²SCAN": 2.8, "HSE06": 3.3, "PBEsol": 2.7}, "slopes_of_the_barrier": {"meV_per_%_of_biaxial_strain": {"(0 0 1)": {"r²SCAN": -40, "HSE06": -54, "PBEsol": -33}}, "meV_per_%_of_strain_under_uniaxial_stress": {"[1 0 0]": {"r²SCAN": -129, "HSE06": -126, "PBEsol": -120}, "[0 1 0]": {"r²SCAN": 108, "HSE06": 97, "PBEsol": 103}}}, "classical_rates_with_an_assumed_prefactor_of_1e13_per_s": {"at_400_°C": {"log10_of_hops_per_s": {"r²SCAN": -13.5, "HSE06": -14.0, "PBEsol": -11.7}, "factor_at_1_GPa_of_pressure": {"r²SCAN": 0.74, "HSE06": 0.7, "PBEsol": 0.75}, "range_of_the_methods_in_decades": 2.2}}}, "agreement_of_the_methods": "Each of the defect's volumes and slopes has 3 methods. Of the 8 that aren't close to zero, they agree on every sign, and their range is a median 7% of the largest size.", "series_in_r²SCAN": {"hydrostatic_pressure": {"volume_change_%": [-1.5, 0.0, 1.5], "pressure_GPa": [3.79, 0.0, -3.44], "lowest_form": {"mean_distance_from_Ti_to_its_2_nearest_O_Å": [1.749, 1.753, 1.757], "mean_distance_from_an_empty_site_of_Ge_to_its_neighbours_Å": [1.98, 2.002, 2.023]}, "saddle": {"mean_distance_from_Ti_to_its_2_nearest_O_Å": [1.756, 1.759, 1.762], "mean_distance_from_an_empty_site_of_Ge_to_its_neighbours_Å": [1.97, 1.988, 2.005]}, "barrier_eV": [3.597, 3.544, 3.473]}, "biaxial_strain_on_(0 0 1)": {"strain_%": [-2.0, -1.0, 0.0, 1.0, 2.0], "stress_GPa": [-8.91, -4.21, 0.0, 3.72, 6.98], "volume_change_per_unit_strain": 1.39, "lowest_form": {"mean_distance_from_Ti_to_its_2_nearest_O_Å": [1.749, 1.751, 1.753, 1.755, 1.757], "mean_distance_from_an_empty_site_of_Ge_to_its_neighbours_Å": [1.966, 1.984, 2.002, 2.018, 2.032]}, "saddle": {"mean_distance_from_Ti_to_its_2_nearest_O_Å": [1.755, 1.757, 1.759, 1.762, 1.764], "mean_distance_from_an_empty_site_of_Ge_to_its_neighbours_Å": [1.964, 1.976, 1.988, 1.998, 2.008]}, "barrier_eV": [3.567, 3.569, 3.544, 3.488, 3.399]}, "uniaxial_stress_along_[1 0 0]_unless_another_is_named": {"strain_%": [-1.0, 0.0, 1.0], "stress_GPa": [-2.09, 0.0, 2.06], "volume_change_per_unit_strain": 0.37, "lowest_form": {"mean_distance_from_Ti_to_its_2_nearest_O_Å": [1.752, 1.753, 1.753], "mean_distance_from_an_empty_site_of_Ge_to_its_neighbours_Å": [1.998, 2.002, 2.006]}, "saddle": {"direction": ["[0 1 0]", null, "[1 0 0]"], "mean_distance_from_Ti_to_its_2_nearest_O_Å": [1.761, 1.759, 1.762], "mean_distance_from_an_empty_site_of_Ge_to_its_neighbours_Å": [1.986, 1.988, 1.992]}, "barrier_eV": [3.433, 3.544, 3.418]}}, "run_times": ["r²SCAN relaxation and search for lower states of the perfect supercell, in the DFT code (144 atoms): 155 s on 8 vCPUs (Intel Xeon).", "r²SCAN relaxation and search for lower states, in the DFT code (143 atoms): 541 s on 8 vCPUs (Intel Xeon).", "r²SCAN relaxations and searches for lower states under strain of the perfect supercell, in the DFT code, 4 runs (144 atoms): 183 to 333 s each on 8 vCPUs (AMD EPYC).", "r²SCAN relaxations and searches for lower states under strain, in the DFT code (143 atoms): 891 s on 8 vCPUs (AMD EPYC).", "r²SCAN saddle search and search for lower states, in the DFT code (143 atoms): 770 s on 8 vCPUs (Intel Xeon).", "r²SCAN saddle searches and searches for lower states under strain, in the DFT code (143 atoms): 1,999 s on 8 vCPUs (AMD EPYC).", "HSE06 relaxation and search for lower states of the perfect supercell, in the DFT code (144 atoms): 21 s on one H200.", "HSE06 relaxation and search for lower states, in the DFT code (143 atoms): 25 s on one H100.", "HSE06 saddle search and search for lower states, in the DFT code (143 atoms): 25 s on one H100.", "PBEsol relaxation and search for lower states of the perfect supercell, in the DFT code (144 atoms): 51 s on 8 vCPUs (AMD EPYC).", "PBEsol relaxation and search for lower states, in the DFT code (143 atoms): 114 s on 8 vCPUs (AMD EPYC).", "PBEsol saddle search and search for lower states, in the DFT code (143 atoms): 139 s on 8 vCPUs (AMD EPYC)."]}